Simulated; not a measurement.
{"formula": "MgInF3", "space_group": "C2/m", "property": "effective masses", "method": {"name": "r²SCAN+rVV10 without spin–orbit coupling or phonons, as the bare bands' conductivity masses, averaged over each edge's carriers at 300 K", "program": "The DFT code and BoltzTraP2 26.3.1", "known_error": "In our tests against HSE06 with spin–orbit coupling, r²SCAN's mean masses were 8% off for the electrons of 12 semiconductors and 13% off for the holes of nine, which were mostly too light."}, "notes": ["The layers lie in the ab plane.", "A carrier's mass is the harmonic mean over directions.", "The distance to the next band is the least at one k-point, among the states within 0.1 eV of the edge.", "Spin–orbit coupling on its heavy atoms can change the masses markedly.", "Coordinates of k are in the reciprocal axes of the conventional cell.", "The remaining notes are on the crystal's structure and ground state.", "The gap of a halide in r²SCAN+rVV10 is typically 25 to 35% too narrow, by our tests."], "values": {"electron_mass_mₑ": 0.73, "electron_masses_by_direction_mₑ": {"along b": 0.3, "normal to the bc plane": 1.9, "along c": 3.8}, "electron_mass_within_layers_mₑ": 0.52, "electron_density_of_states_mass_mₑ": 1.8, "effective_density_of_conduction_states_at_300_K_per_cm3": 6.3e+19, "conduction_bottom_at": "near k = (0, 0.57, 0.01)", "distance_to_the_next_conduction_band_eV": 0.5, "hole_mass_mₑ": 1.5, "hole_masses_by_direction_mₑ": {"along b": 0.62, "at 3° from the normal to the bc plane": 3.9, "at 3° from c": 5.8}, "hole_mass_within_layers_mₑ": 1.1, "hole_density_of_states_mass_mₑ": 3.5, "effective_density_of_valence_states_at_300_K_per_cm3": 1.7e+20, "valence_top_at": "near k = (0, 0.33, 0)", "distance_to_the_next_valence_band_eV": 1.42}, "structure": {"cell": {"a": 9.688, "b": 3.886, "c": 8.736, "beta": 105.75}, "sites": [["Mg", "4i", 0.1296, 0, 0.4344], ["In", "4i", 0.3538, 0, 0.15], ["F", "4i", 0.0815, 0, 0.6466], ["F", "4i", 0.1574, 0, 0.2267], ["F", "4i", 0.3429, 0, 0.5394]], "relaxed_in": "r²SCAN+rVV10", "starting_structure": "a calculated one from the Alexandria database"}, "ground_state": {"method": "r²SCAN+rVV10", "program": "dft", "energy_above_hull_meV_per_atom": 94, "magnetic_order": "none"}, "run_times": {"this_property": ["r²SCAN+rVV10 single point with band energies, 5 runs (10 atoms, 60 k-points): from 7 s (bands at 112 k-points) to 13 s (bands at 262 k-points) on 16 vCPUs (AMD EPYC), summing to 51 s.", "r²SCAN+rVV10 single point with band energies (10 atoms, 60 k-points, bands at 2 k-points): 11 s on 4 vCPUs (AMD EPYC).", "BoltzTraP2, band interpolation and Boltzmann transport (10 atoms, 3 bands, 625 irreducible k-points): 9 s on 4 vCPUs (AMD EPYC).", "Together these used 15 vCPU-minutes."]}}